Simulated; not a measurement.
{"material": "CoSn₂ on H-terminated diamond(001)", "family": "contacts to diamond", "design": {"semiconductor": "diamond", "face": "(001)", "contact": "CoSn2", "termination": "H"}, "name": "CoSn₂ on H-terminated diamond(001)", "semiconductor": "diamond", "semiconductor_face": "(001)", "contact": "CoSn2", "contact_structure": "relaxed from COD 1524261", "contact_space_group": "I4/mcm", "spin": "none, so any magnetic order is left out", "terminating_element": "H", "segregated_element": null, "method": "Periodic cells of alternating semiconductor and contact, each with two interfaces and its own orientation of the contact, which takes the strain. The learned potential PET-MAD chose each cell's endings and arrangement. Our DFT code then relaxed all but the semiconductor's middle in r²SCAN (PAW, 480 eV). A barrier joins r²SCAN's Fermi level to the bulk's HSE06 band edges through the electrostatic potential in that middle, with spin–orbit coupling in the valence edge. It and the interface energy are means of the cell's two interfaces. The interface energy is against the bulk semiconductor and the strained contact, whose strain energy is the learned potential's, at the chemical potentials given, which are in the middle of any range that is left free, and against the pure element for any added atoms. That with no reservoir has each cell at the potentials that favour it least, of those that the two crystals allow. A relaxation has settled once its forces are under 0.12 eV/Å and the next step promises under 0.03 eV, or once they are under 0.35 eV/Å and two steps have gained under 0.03 eV.", "check_against_measurements": {"summary": "This method failed its comparison with measurements on such contacts. Against published hole barriers of 38 contacts on bare or terminated diamond, it was 0.62 eV off (root mean square), and 0.31 eV too high on average. The difference between two contacts or terminations was 0.66 eV off, which ties with the 0.67 eV of predicting none. Compounds and interface energies are unchecked. That comparison came before terminated faces were made to keep their order, and a rerun of most of those cases was no better. The calculated gap is 5.30 eV, against a measured 5.47 (as quoted by Baumann and Nemanich, Journal of Applied Physics 83, 2072, 1998). So these values are this method's, and aren't known to be a real contact's.", "properties": {}}, "notes": ["with one cell, the barrier is that of the arrangement found, and another search could give a different one", "every interface is clean and at 0 K; the search lets the outer 3 to 4 Å of each crystal mix, which for a reactive metal can take up most or all of the contact, as that may be only 11 Å thick", "the search is short and can miss the lowest arrangement, and the barriers have no image lowering or band bending", "the k-mesh is shifted to leave out the zone's centre, so states at a band's very edge aren't sampled; a negative barrier means that the Fermi level lies in the band, and its size is rough", "VASP supplied the band edges' small steps from the k-mesh to the true extrema, and the spin–orbit shift", "each face has one terminating atom for each of its outer atoms, and the search favoured arrangements that keep that layer on it under the contact"], "caution": "Some of these results are doubtful; see the notes after them.", "electron_barrier_eV": 4.94, "hole_barrier_eV": 0.35, "hse06_band_gap_eV": 5.3, "interface_energy_J_per_m2": 0.52, "interface_energy_with_no_reservoir_J_per_m2": 0.52, "values_are": "means over the cells", "cells_without_a_result": 0, "barrier_standard_error_eV": 0.14, "barrier_standard_error_is": "from the 0.14 eV by which such a contact's cells usually scatter", "chemical_potentials_against_the_elements_eV": {"C": 0.0, "Co": 0.03, "Sn": 0.03}, "cells": [{"contact_face": "(101)", "contact_strains_percent": [0.4, -3.8], "area_angstrom2": 50.7, "formula": "C160H16Co8Sn24", "electron_barrier_eV": 4.94, "hole_barrier_eV": 0.35, "interface_energy_J_per_m2": 0.52, "k_mesh": [6, 4, 1], "largest_force_eV_per_angstrom": 0.334, "relaxation_settled": true, "thickest_mixed_layer_angstrom": 0.0, "contact_atoms": 32, "contact_atoms_over_3.6_angstrom_from_the_semiconductors": 32, "structure_from_the_learned_potential": {"lattice_angstrom": [[-5.035, 0.0, 0.0], [-2.518, -10.071, 0.0], [3.361, 3.382, 36.035]], "species": ["Sn", "Sn", "Co", "Co", "Sn", "Sn", "Sn", "Sn", "Sn", "Sn", "H", "H", "H", "H", "H", "H", "H", "H", "C", "C", "C", "C", "C", "C", "C", "C", "C", "C", "C", "C", "C", "C", "C", "C", "C", "C", "C", "C", "C", "C", "C", "C", "C", "C", "C", "C", "C", "C", "C", "C", "C", "C", "C", "C", "C", "C", "C", "C", "C", "C", "C", "C", "C", "C", "C", "C", "C", "C", "C", "C", "C", "C", "C", "C", "C", "C", "C", "C", "C", "C", "C", "C", "C", "C", "C", "C", "C", "C", "C", "C", "C", "C", "C", "C", "C", "C", "C", "C", "C", "C", "C", "C", "C", "C", "C", "C", "C", "C", "C", "C", "C", "C", "C", "C", "C", "C", "C", "C", "C", "C", "C", "C", "C", "C", "C", "C", "C", "C", "C", "C", "C", "C", "C", "C", "C", "C", "C", "C", "C", "C", "C", "C", "C", "C", "C", "C", "C", "C", "C", "C", "C", "C", "C", "C", "C", "C", "C", "C", "C", "C", "C", "C", "C", "C", "C", "C", "C", "C", "C", "C", "C", "C", "C", "C", "C", "C", "C", "C", "H", "H", "H", "H", "H", "H", "H", "H", "Sn", "Sn", "Sn", "Sn", "Sn", "Sn", "Co", "Co", "Sn", "Sn", "Sn", "Sn", "Co", "Co", "Sn", "Sn", "Sn", "Sn", "Co", "Co", "Sn", "Sn"], "cartesian_positions_angstrom": [[-2.725, -6.141, -14.724], [-3.984, -1.104, -14.726], [-5.235, -5.554, -14.528], [-1.456, -0.515, -14.53], [-5.115, -8.283, -13.996], [-1.337, -3.25, -13.996], [-3.979, -4.568, -12.336], [-5.234, 0.475, -12.336], [-6.423, -6.412, -12.015], [-2.638, -1.373, -12.03], [-1.26, -2.536, -8.939], [-3.777, -10.058, -8.94], [-3.773, -5.017, -8.946], [-3.77, -7.566, -8.941], [-6.295, -7.576, -8.945], [-3.774, -2.542, -8.94], [-1.256, -5.017, -8.932], [-6.29, -10.065, -8.935], [-1.259, -2.974, -7.938], [-3.776, -9.62, -7.94], [-3.774, -8.0, -7.938], [-3.778, -2.972, -7.936], [-3.773, -4.586, -7.941], [-6.292, -8.004, -7.939], [-1.257, -4.587, -7.929], [-6.29, -9.62, -7.939], [-2.518, -2.614, -7.125], [-2.514, -7.649, -7.126], [-2.515, -9.975, -7.131], [-5.033, -2.615, -7.123], [-5.037, -9.973, -7.126], [-5.033, -7.649, -7.126], [-5.034, -4.94, -7.123], [-2.52, -4.94, -7.123], [-5.037, -1.256, -6.313], [-5.036, -6.294, -6.308], [-2.517, -1.258, -6.311], [-2.516, -6.296, -6.308], [-5.037, -8.81, -6.138], [-2.516, -8.815, -6.14], [-2.514, -3.778, -6.135], [-5.036, -3.778, -6.134], [-1.258, -1.259, -5.383], [-3.777, -6.29, -5.387], [-3.777, -1.265, -5.387], [-6.294, -6.297, -5.383], [-3.775, -3.777, -5.291], [-6.293, -8.816, -5.29], [-3.775, -8.809, -5.286], [-1.258, -3.778, -5.286], [-3.779, -7.538, -4.448], [-3.778, -0.014, -4.45], [-1.259, -0.01, -4.45], [-3.774, -5.044, -4.447], [-6.296, -7.548, -4.45], [-1.257, -2.509, -4.448], [-3.776, -2.511, -4.443], [-6.294, -5.045, -4.448], [-5.036, -10.071, -3.561], [-5.036, -7.553, -3.561], [-5.036, -5.036, -3.561], [-2.518, -10.071, -3.561], [-2.518, -7.553, -3.561], [-2.518, -5.036, -3.561], [-2.518, -2.518, -3.561], [-5.036, -2.518, -3.561], [-5.036, -8.812, -2.67], [-5.036, -6.294, -2.67], [-5.036, -3.777, -2.67], [-2.518, -8.812, -2.67], [-2.518, -6.294, -2.67], [-2.518, -3.777, -2.67], [-2.518, -1.259, -2.67], [-5.036, -1.259, -2.67], [-1.259, -1.259, -1.78], [-3.777, -8.812, -1.78], [-3.777, -6.294, -1.78], [-3.777, -1.259, -1.78], [-6.294, -8.812, -1.78], [-6.294, -6.294, -1.78], [-1.259, -3.777, -1.78], [-3.777, -3.777, -1.78], [-3.777, -10.071, -0.89], [-3.777, -7.553, -0.89], [-3.777, -5.036, -0.89], [-3.777, 0.0, -0.89], [-6.294, -7.553, -0.89], [-6.294, -5.036, -0.89], [-1.259, -2.518, -0.89], [-3.777, -2.518, -0.89], [-5.036, -2.518, 0.0], [-2.518, -10.071, 0.0], [-2.518, -7.553, 0.0], [-2.518, -2.518, 0.0], [-5.036, -10.071, 0.0], [-5.036, -7.553, 0.0], [-5.036, -5.036, 0.0], [-2.518, -5.036, 0.0], [-5.036, -1.259, 0.89], [-2.518, -8.812, 0.89], [-2.518, -6.294, 0.89], [-2.518, -1.259, 0.89], [-5.036, -8.812, 0.89], [-5.036, -6.294, 0.89], [-5.036, -3.777, 0.89], [-2.518, -3.777, 0.89], [-3.777, -3.777, 1.78], [-3.777, -1.259, 1.78], [-6.294, -8.812, 1.78], [-1.259, -3.777, 1.78], [-1.259, -1.259, 1.78], [-3.777, -8.812, 1.78], [-3.777, -6.294, 1.78], [-6.294, -6.294, 1.78], [-3.777, -2.518, 2.67], [-6.294, -10.071, 2.67], [-6.294, -7.553, 2.67], [-1.259, -2.518, 2.67], [-3.777, -10.071, 2.67], [-3.777, -7.553, 2.67], [-3.777, -5.036, 2.67], [-1.259, -5.036, 2.67], [-2.518, -5.036, 3.561], [-2.518, -2.518, 3.561], [-5.036, -10.071, 3.561], [-5.036, -5.036, 3.561], [-5.036, -2.518, 3.561], [-2.518, -10.071, 3.561], [-2.518, -7.553, 3.561], [-5.036, -7.553, 3.561], [-2.523, -8.826, 4.445], [-5.045, -1.246, 4.446], [-2.524, -1.246, 4.447], [-5.04, -6.282, 4.448], [-2.52, -6.282, 4.453], [-5.042, -3.789, 4.444], [-5.038, -8.826, 4.449], [-2.522, -3.789, 4.451], [-1.266, -1.245, 5.335], [-3.785, -1.244, 5.333], [-6.295, -6.278, 5.339], [-3.778, -8.823, 5.335], [-6.299, -8.826, 5.332], [-3.783, -6.28, 5.343], [-1.262, -3.789, 5.338], [-3.785, -3.793, 5.334], [-1.263, -2.515, 6.172], [-6.296, -7.554, 6.171], [-3.786, -2.518, 6.169], [-3.778, -7.555, 6.177], [-6.301, -10.071, 6.271], [-1.264, -0.0, 6.275], [-6.302, -5.034, 6.274], [-3.785, -5.03, 6.281], [-2.524, -2.52, 7.018], [-5.043, -2.515, 7.022], [-2.519, -7.553, 7.024], [-5.037, -7.553, 7.024], [-5.046, -10.068, 7.197], [-5.04, 0.001, 7.198], [-2.522, -5.035, 7.2], [-5.047, -5.032, 7.203], [-5.046, -3.675, 8.012], [-2.522, -3.681, 8.012], [-2.525, -8.719, 8.008], [-2.529, -1.353, 8.009], [-5.047, -6.389, 8.013], [-5.042, -1.352, 8.012], [-5.046, -8.716, 8.015], [-2.524, -6.389, 8.013], [-3.782, -3.327, 8.815], [-3.785, -1.714, 8.823], [-1.268, -1.703, 8.823], [-3.782, -8.363, 8.819], [-6.302, -6.748, 8.825], [-1.268, -3.317, 8.822], [-3.785, -6.749, 8.818], [-6.306, -8.361, 8.822], [-3.786, -8.794, 9.823], [-3.782, -1.278, 9.824], [-1.272, -3.748, 9.826], [-1.271, -1.271, 9.826], [-6.302, -8.792, 9.826], [-3.778, -3.759, 9.819], [-3.789, -6.318, 9.822], [-6.297, -6.317, 9.828], [-2.154, -8.057, 12.978], [-3.394, -3.021, 12.978], [-4.599, -9.896, 13.283], [-5.842, -4.857, 13.288], [-4.723, -1.164, 14.954], [-3.462, -6.199, 14.955], [-3.352, -8.939, 15.483], [-4.604, -3.899, 15.485], [-5.859, -8.341, 15.681], [-2.078, -3.304, 15.685], [-5.808, -5.686, 17.069], [-2.033, -0.65, 17.071], [-3.258, -5.031, 17.456], [-4.518, 0.006, 17.457], [-4.529, -2.655, 17.803], [-3.271, -7.692, 17.802], [-5.727, -8.451, 19.193], [-1.95, -3.416, 19.192], [-1.958, -6.076, 19.528], [-3.218, -1.041, 19.528], [-4.445, -5.415, 19.92], [-0.668, -0.38, 19.923]]}, "structure_relaxed_in_r2scan": {"lattice_angstrom": [[-5.035, 0.0, 0.0], [-2.518, -10.071, 0.0], [3.418, 3.335, 36.058]], "species": ["Sn", "Sn", "Co", "Co", "Sn", "Sn", "Sn", "Sn", "Sn", "Sn", "H", "H", "H", "H", "H", "H", "H", "H", "C", "C", "C", "C", "C", "C", "C", "C", "C", "C", "C", "C", "C", "C", "C", "C", "C", "C", "C", "C", "C", "C", "C", "C", "C", "C", "C", "C", "C", "C", "C", "C", "C", "C", "C", "C", "C", "C", "C", "C", "C", "C", "C", "C", "C", "C", "C", "C", "C", "C", "C", "C", "C", "C", "C", "C", "C", "C", "C", "C", "C", "C", "C", "C", "C", "C", "C", "C", "C", "C", "C", "C", "C", "C", "C", "C", "C", "C", "C", "C", "C", "C", "C", "C", "C", "C", "C", "C", "C", "C", "C", "C", "C", "C", "C", "C", "C", "C", "C", "C", "C", "C", "C", "C", "C", "C", "C", "C", "C", "C", "C", "C", "C", "C", "C", "C", "C", "C", "C", "C", "C", "C", "C", "C", "C", "C", "C", "C", "C", "C", "C", "C", "C", "C", "C", "C", "C", "C", "C", "C", "C", "C", "C", "C", "C", "C", "C", "C", "C", "C", "C", "C", "C", "C", "C", "C", "C", "C", "C", "C", "H", "H", "H", "H", "H", "H", "H", "H", "Sn", "Sn", "Sn", "Sn", "Sn", "Sn", "Co", "Co", "Sn", "Sn", "Sn", "Sn", "Co", "Co", "Sn", "Sn", "Sn", "Sn", "Co", "Co", "Sn", "Sn"], "cartesian_positions_angstrom": [[-2.721, -6.092, -14.706], [-3.979, -1.057, -14.704], [-5.237, -5.531, -14.519], [-1.459, -0.495, -14.518], [-5.069, -8.241, -14.039], [-1.292, -3.206, -14.038], [-4.0, -4.595, -12.311], [-5.257, 0.442, -12.31], [-6.418, -6.497, -11.996], [-2.639, -1.462, -11.991], [-1.259, -2.546, -8.943], [-3.776, -10.044, -8.945], [-3.779, -5.02, -8.944], [-3.774, -7.579, -8.953], [-6.296, -7.574, -8.95], [-3.774, -2.547, -8.951], [-1.258, -5.014, -8.953], [-6.292, -10.038, -8.944], [-1.259, -2.967, -7.933], [-3.777, -9.626, -7.934], [-3.777, -8.004, -7.944], [-3.774, -2.963, -7.939], [-3.78, -4.589, -7.94], [-6.295, -8.0, -7.944], [-1.261, -4.592, -7.943], [-6.296, -9.619, -7.932], [-2.518, -2.605, -7.129], [-2.517, -7.644, -7.134], [-2.518, -9.985, -7.127], [-5.036, -2.606, -7.13], [-5.034, -9.986, -7.129], [-5.04, -7.643, -7.135], [-5.035, -4.949, -7.133], [-2.519, -4.948, -7.133], [-5.035, -1.262, -6.32], [-5.035, -6.297, -6.327], [-2.515, -1.26, -6.32], [-2.518, -6.296, -6.327], [-5.034, -8.812, -6.134], [-2.517, -8.813, -6.133], [-2.518, -3.777, -6.136], [-5.037, -3.778, -6.136], [-1.257, -1.262, -5.395], [-3.776, -6.293, -5.399], [-3.776, -1.263, -5.394], [-6.294, -6.294, -5.395], [-3.777, -3.776, -5.287], [-6.294, -8.813, -5.287], [-3.776, -8.812, -5.286], [-1.259, -3.778, -5.288], [-3.774, -7.54, -4.452], [-3.776, -0.011, -4.452], [-1.258, -0.012, -4.45], [-3.779, -5.046, -4.451], [-6.292, -7.547, -4.451], [-1.26, -2.51, -4.452], [-3.778, -2.51, -4.45], [-6.296, -5.044, -4.45], [-5.036, -10.071, -3.561], [-5.036, -7.553, -3.561], [-5.036, -5.036, -3.561], [-2.518, -10.071, -3.561], [-2.518, -7.553, -3.561], [-2.518, -5.036, -3.561], [-2.518, -2.518, -3.561], [-5.036, -2.518, -3.561], [-5.036, -8.812, -2.67], [-5.036, -6.294, -2.67], [-5.036, -3.777, -2.67], [-2.518, -8.812, -2.67], [-2.518, -6.294, -2.67], [-2.518, -3.777, -2.67], [-2.518, -1.259, -2.67], [-5.036, -1.259, -2.67], [-1.259, -1.259, -1.78], [-3.777, -8.812, -1.78], [-3.777, -6.294, -1.78], [-3.777, -1.259, -1.78], [-6.294, -8.812, -1.78], [-6.294, -6.294, -1.78], [-1.259, -3.777, -1.78], [-3.777, -3.777, -1.78], [-3.777, -10.071, -0.89], [-3.777, -7.553, -0.89], [-3.777, -5.036, -0.89], [-3.777, 0.0, -0.89], [-6.294, -7.553, -0.89], [-6.294, -5.036, -0.89], [-1.259, -2.518, -0.89], [-3.777, -2.518, -0.89], [-5.036, -2.518, 0.0], [-2.518, -10.071, 0.0], [-2.518, -7.553, 0.0], [-2.518, -2.518, 0.0], [-5.036, -10.071, 0.0], [-5.036, -7.553, 0.0], [-5.036, -5.036, 0.0], [-2.518, -5.036, 0.0], [-5.036, -1.259, 0.89], [-2.518, -8.812, 0.89], [-2.518, -6.294, 0.89], [-2.518, -1.259, 0.89], [-5.036, -8.812, 0.89], [-5.036, -6.294, 0.89], [-5.036, -3.777, 0.89], [-2.518, -3.777, 0.89], [-3.777, -3.777, 1.78], [-3.777, -1.259, 1.78], [-6.294, -8.812, 1.78], [-1.259, -3.777, 1.78], [-1.259, -1.259, 1.78], [-3.777, -8.812, 1.78], [-3.777, -6.294, 1.78], [-6.294, -6.294, 1.78], [-3.777, -2.518, 2.67], [-6.294, -10.071, 2.67], [-6.294, -7.553, 2.67], [-1.259, -2.518, 2.67], [-3.777, -10.071, 2.67], [-3.777, -7.553, 2.67], [-3.777, -5.036, 2.67], [-1.259, -5.036, 2.67], [-2.518, -5.036, 3.561], [-2.518, -2.518, 3.561], [-5.036, -10.071, 3.561], [-5.036, -5.036, 3.561], [-5.036, -2.518, 3.561], [-2.518, -10.071, 3.561], [-2.518, -7.553, 3.561], [-5.036, -7.553, 3.561], [-2.52, -8.825, 4.448], [-5.031, -1.244, 4.45], [-2.514, -1.246, 4.447], [-5.036, -6.281, 4.448], [-2.522, -6.281, 4.445], [-5.031, -3.791, 4.45], [-5.036, -8.825, 4.449], [-2.522, -3.79, 4.448], [-1.258, -1.245, 5.34], [-3.771, -1.246, 5.343], [-6.299, -6.282, 5.336], [-3.777, -8.824, 5.342], [-6.298, -8.822, 5.342], [-3.777, -6.283, 5.337], [-1.259, -3.788, 5.338], [-3.776, -3.788, 5.343], [-1.258, -2.516, 6.177], [-6.295, -7.549, 6.18], [-3.773, -2.518, 6.181], [-3.776, -7.551, 6.175], [-6.3, -10.068, 6.29], [-1.262, 0.001, 6.289], [-6.301, -5.037, 6.289], [-3.783, -5.038, 6.284], [-2.514, -2.514, 7.03], [-5.035, -2.516, 7.027], [-2.52, -7.549, 7.028], [-5.034, -7.555, 7.025], [-5.039, -10.074, 7.214], [-5.039, 0.0, 7.218], [-2.528, -5.029, 7.214], [-5.039, -5.036, 7.213], [-5.04, -3.689, 8.024], [-2.52, -3.684, 8.028], [-2.521, -8.72, 8.027], [-2.52, -1.346, 8.029], [-5.033, -6.384, 8.023], [-5.038, -1.349, 8.03], [-5.037, -8.725, 8.022], [-2.522, -6.377, 8.025], [-3.783, -3.327, 8.834], [-3.777, -1.705, 8.838], [-1.264, -1.707, 8.835], [-3.783, -8.365, 8.836], [-6.296, -6.743, 8.827], [-1.26, -3.328, 8.84], [-3.778, -6.744, 8.835], [-6.293, -8.366, 8.833], [-3.779, -8.783, 9.846], [-3.779, -1.283, 9.848], [-1.259, -3.751, 9.848], [-1.263, -1.286, 9.845], [-6.294, -8.796, 9.839], [-3.785, -3.752, 9.842], [-3.772, -6.323, 9.845], [-6.298, -6.319, 9.836], [-2.175, -7.949, 12.925], [-3.425, -2.915, 12.931], [-4.592, -9.86, 13.242], [-5.844, -4.824, 13.244], [-4.79, -1.188, 14.975], [-3.529, -6.223, 14.975], [-3.364, -8.934, 15.452], [-4.62, -3.898, 15.456], [-5.879, -8.37, 15.638], [-2.1, -3.335, 15.642], [-5.793, -5.696, 17.069], [-2.018, -0.659, 17.068], [-3.238, -5.044, 17.455], [-4.497, -0.008, 17.454], [-4.504, -2.665, 17.788], [-3.246, -7.702, 17.787], [-5.717, -8.458, 19.203], [-1.94, -3.423, 19.203], [-1.945, -6.081, 19.537], [-3.205, -1.045, 19.537], [-4.426, -5.431, 19.923], [-0.65, -0.395, 19.922]]}}], "notes_on_the_results": {"notes": ["at hole barriers under 0.59 eV the Fermi level is inside r²SCAN's own valence band, whose holes may hold the barrier up"]}, "run_times": ["structure search with the learned potential PET-MAD (208 atoms): 1,663 s on 16 vCPUs (AMD EPYC).", "r²SCAN relaxation in our DFT code (208 atoms): 400 s on 16 vCPUs (AMD EPYC).", "r²SCAN single point in our DFT code (208 atoms): 962 s on 16 vCPUs (Intel Xeon)."]}